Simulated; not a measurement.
{"formula": "CrPSeS3", "space_group": "C2/m", "property": "lattice thermal conductivity", "of": {"temperature_K": 600}, "method": {"name": "the phonons' Boltzmann equation with three-phonon, four-phonon and isotope scattering but none by spins, and wave-like tunnelling between branches, on forces from r²SCAN+rVV10", "program": "The DFT code, phono3py 4.13 and FourPhonon 1.3, with our own scripts for the force constants", "known_error": "In our test of r²SCAN+rVV10 near 300 K on 14 crystals of layers or chains, and none of molecules, it was typically a factor of 1.4 from the measured value, and mostly too high. None of those was a metal or a magnet, or held hydrogen."}, "notes": ["Se and S are ordered here on sites with like surroundings, over which a real sample may mix them at random. The conductivity is the ordered model's. Scattering by disorder is left out, so the disordered alloy's may be several times lower, above all where it mixes unlike masses.", "The conductivity is a mean over directions, for the perfect lattice as it is at 0 K, whether or not that survives to this temperature.", "The force constants were fitted to the forces in 58 randomly displaced supercells, with Born charges found by perturbation theory with PBEsol+U, on the crystal as relaxed in that, with a U of 2.8 eV on Cr.", "Across weak bonds the value is the least sure: in three layered crystals, other random supercells moved it by 11 to 24%, and the ratio of the best direction to the worst by up to 37%.", "The forces are those of the antiferromagnetic state that was calculated, at 0 K. Heat that the spins carry is left out, and so is their scattering of phonons. That scattering would lower the lattice's part, above all where the spins are disordered. In our test at 300 K, MnF₂, MnO and MnTe, and NiO and Fe₂O₃ with a U, came out at 0.7 to 1.4 times their measured conductivities, but Cr₂O₃ at 3.4 times.", "The strongest bonds set the cubic forces' share, which says little of a loosely held atom.", "The carriers' medians are weighted by the heat that each mode carries, and that of the free path needn't be the product of the other two. These medians follow whichever modes still carry the heat, so more scattering can raise them.", "The carriers' speed along a direction is only its part that way, and the figures that name no direction are of the mean.", "Branches are counted from the lowest at each wavevector.", "The phonons' mesh has 810 wavevectors, and a listed mode's share of the heat is that of all its equivalent wavevectors together. The modes nearest Γ also stand for the longer waves that the mesh misses, so their shares, and those of the lowest frequencies, depend on the mesh.", "Tunnelling between branches is in the conductivity, and is left out of the shares of the heat and of the medians.", "An element's sites are numbered in the order in which the structure lists them.", "The heat capacity and the diffusivity too are the vibrations' alone.", "Wavevectors q are in the reciprocal axes of the conventional cell.", "The remaining notes are on the crystal's structure and ground state.", "Without a U, the gap in r²SCAN+rVV10 of a compound with moments on an open d shell can be several times too narrow.", "r²SCAN+rVV10 can choose the wrong magnetic order, or give one to a crystal that really has none."], "caution": "The crystal's structure or ground state is in some doubt; see the notes after the results.", "values": {"conductivity_W_per_m_K": 4.2, "conductivity_by_axis_W_per_m_K": {"a": 7.1, "b": 4.5, "c": 0.98}, "principal_conductivities_W_per_m_K": [0.95, 4.5, 7.1], "isotopically_pure_conductivity_W_per_m_K": 4.2, "conductivity_in_100_nm_grains_W_per_m_K": 2.8, "conductivity_by_axis_within_one_100_nm_grain_W_per_m_K": {"a": 4.8, "b": 3.1, "c": 0.62}, "frequency_below_which_heat_is_carried_in_100_nm_grains_cm-1": {"50%": 55, "90%": 143}, "percent_of_heat_by_the_lowest_three_branches_in_100_nm_grains": 82, "lattice_thermal_diffusivity_mm2_per_s": 2.2, "isochoric_heat_capacity_MJ_per_m3_K": 1.9, "heat_carriers": {"median_free_path_nm": 36, "median_speed_km_per_s": 2.7, "median_lifetime_ps": 12, "percent_of_heat_capacity_that_carries_half_the_heat": 1.3}, "heat_carriers_along_the_best_direction": {"median_speed_km_per_s": 2.7, "median_lifetime_ps": 12, "percent_of_heat_capacity_that_carries_half_the_heat": 0.78}, "heat_carriers_along_the_worst_direction": {"median_speed_km_per_s": 1.5, "median_lifetime_ps": 21, "percent_of_heat_capacity_that_carries_half_the_heat": 0.16}, "frequency_below_which_heat_is_carried_cm-1": {"50%": 48, "90%": 115}, "percent_of_heat_by_frequency_cm-1": {"0 to 40": 37, "40 to 60": 27, "60 to 80": 19, "80 to 100": 5, "100 to 120": 2, "120 to 140": 2, "140 to 160": 2, "160 to 180": 1, "over 180": 4}, "percent_of_heat_by_branch": {"1": 24, "2": 34, "3": 30, "4": 1, "5": 1, "6": 1, "7 to 36": 10}, "modes_that_carry_the_most_heat": [{"branch": 3, "at": "q = (1/5, 0, 0)", "equivalent_wavevectors": 2, "frequency_cm-1": 35, "speed_km_per_s": 5.6, "lifetime_ps": 46, "percent_of_heat": 3.0}, {"branch": 2, "at": "q = (1/5, 1/9, 0)", "equivalent_wavevectors": 4, "frequency_cm-1": 24, "speed_km_per_s": 3.3, "lifetime_ps": 56, "percent_of_heat": 2.0}, {"branch": 3, "at": "q = (1/5, 0, −1/9)", "equivalent_wavevectors": 2, "frequency_cm-1": 36, "speed_km_per_s": 5.2, "lifetime_ps": 40, "percent_of_heat": 1.9}, {"branch": 3, "at": "q = (0, 1/9, 1/9)", "equivalent_wavevectors": 4, "frequency_cm-1": 27, "speed_km_per_s": 4.0, "lifetime_ps": 34, "percent_of_heat": 1.7}, {"branch": 3, "at": "q = (0, 1/9, 0)", "equivalent_wavevectors": 2, "frequency_cm-1": 24, "speed_km_per_s": 4.7, "lifetime_ps": 50, "percent_of_heat": 1.7}, {"branch": 3, "at": "q = (1/5, 0, 1/9)", "equivalent_wavevectors": 2, "frequency_cm-1": 38, "speed_km_per_s": 5.2, "lifetime_ps": 28, "percent_of_heat": 1.3}, {"branch": 2, "at": "q = (1/5, 1/9, −1/9)", "equivalent_wavevectors": 4, "frequency_cm-1": 26, "speed_km_per_s": 3.1, "lifetime_ps": 43, "percent_of_heat": 1.2}, {"branch": 3, "at": "q = (1/5, 1/9, 0)", "equivalent_wavevectors": 4, "frequency_cm-1": 46, "speed_km_per_s": 5.4, "lifetime_ps": 13, "percent_of_heat": 1.2}], "heat_capacity_weighted_anharmonic_linewidth_percent_of_frequency": 1.5, "cubic_forces_at_classical_thermal_displacements_percent_of_harmonic": 23, "four_phonon_percent_of_heat_carrying_phonons_scattering": 9, "tunnelling_percent_of_conductivity": 3}, "structure": {"cell": {"a": 11.005, "b": 7.405, "c": 6.162, "beta": 92.78}, "sites": [["Cr", "4g", 0, 0.2493, 0], ["P", "4i", 0.2059, 0, 0.8392], ["Se", "4i", 0.1304, 0, 0.1711], ["S", "4i", 0.394, 0, 0.8056], ["S", "8j", 0.135, 0.2298, 0.7072]], "relaxed_in": "r²SCAN+rVV10", "starting_structure": "a calculated one from the Open Quantum Materials Database"}, "ground_state": {"method": "r²SCAN+rVV10", "program": "dft", "energy_above_hull_meV_per_atom": 3, "magnetic_order": "antiferromagnetic", "kind_of_order_is_decided_in_this_method": false}, "notes_on_the_results": {"notes": ["The direction of the lowest principal value lies 1° from the normal to a and b.", "The conductivity would be 11% higher without four-phonon scattering, and 3% lower in the relaxation-time approximation.", "Our own correction for the longest sound waves, which phono3py's mesh samples poorly, gives 10% of the conductivity.", "The grains' walls are taken to scatter every phonon. The conductivity in grains includes 0.12 W/(m K) of tunnelling, which was calculated again with the walls' scattering added to the modes' widths. The values by axis within one grain include tunnelling.", "By the fitted force constants, the lowest optical mode at Γ is 86 cm⁻¹, with 51% of its kinetic energy on S (47% on S2), 33% on Se and 16% on Cr; and the lowest mode of the waves that double the cell, at q = (0, 0, 1/2), is 28 cm⁻¹, moving the atoms mostly along b, with 36% of its kinetic energy on S (24% on S2 and 12% on S1), 32% on Se, 21% on Cr and 12% on P. Under 40 cm⁻¹ the fit can be off by tens of cm⁻¹, and can hide a weak instability. A mode can be low because its atoms are heavy, so these shares needn't show which atom is held most loosely.", "A separate calculation of its harmonic spectrum, by frozen waves, found no imaginary mode at its own wavevectors.", "The remaining notes are on the crystal's structure and ground state.", "The magnetic order is undecided, since the lowest states are too close to rank with confidence."]}, "run_times": {"this_property": ["Drawing of randomly displaced supercells: 1 s on 4 vCPUs (AMD EPYC).", "r²SCAN+rVV10 single point, 62 runs (spin-polarised): from 18 s (96 atoms, 3 k-points) to 1.9 min (120 atoms, 2×2×2 k-mesh) on 16 vCPUs, summing to 42 min.", "PBEsol+U single point (24 atoms, 18 k-points, spin-polarised): 23 s on 4 vCPUs (AMD EPYC).", "PBEsol+U relaxation, 2 runs (24 atoms, spin-polarised): 10 s (18 k-points, 9 steps) and 20 s (96 k-points, 2 steps) on 16 vCPUs.", "PBEsol+U single point with band energies, 2 runs (24 atoms, 96 k-points, spin-polarised): 34 s (bands at 50 k-points) and 36 s (bands at 36 k-points) on 16 vCPUs (Intel Xeon).", "PBEsol+U DFPT permittivity and Born charges with their ground state (24 atoms, 50 k-points, further k-points of its own for the field's response, spin-polarised): 71 s on 16 vCPUs (AMD EPYC).", "phono3py and FourPhonon, phonon Boltzmann transport with three-phonon scattering and randomly sampled four-phonon processes, after a fit of force constants to given forces (12 atoms, 810 three-phonon q-points): 7.8 min on 16 vCPUs (Intel Xeon).", "Together these used 14 vCPU-hours."]}}